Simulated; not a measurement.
{"film": "amorphous Si₃N₄", "guest": "K", "charge": "+1", "method": "Plane-wave PAW DFT in our DFT code, at Γ, in fixed periodic cells with one added atom of the guest. Many starts were proposed by a learned potential, and r²SCAN found every structure here, with a cutoff of 330 eV, coarse grids and a held total spin. Energies are single points at those structures, with a free spin and the program's search for lower electronic states, in r²SCAN, r²SCAN+rVV10 and PBEsol at 570 eV, and in HSE06 and DD-PBE0 at 510 eV. (The cutoffs are smooth, and the program's warnings quote their upper ends, 10% higher.) Another method may prefer another site, spin or path than r²SCAN's. DD-PBE0 is PBE0 with 1/ε∞ of exact exchange, here 0.24. A full shell with a wide gap was tested for a magnetic state only in r²SCAN. There is no spin–orbit coupling, and no thermal or zero-point term. A cell's highest filled and lowest empty Kohn–Sham levels are given where they lie at the guest, shifted for its images, which can put them outside the gap.", "cells": "The film is modelled by 6 periodic cells, with no surface, which were chosen from 32 for a low energy, a wide gap and few dangling bonds. First learned NEP potentials quenched them from the melt at a median rate of about 20 K/ps and a chosen density, with springs against gas molecules, and the learned PET-MAD-S 1.6 annealed those. r²SCAN, in an earlier build of our DFT code, then aged each by keeping whichever of over 100 local disturbances lowered it, and r²SCAN+rVV10 relaxed it to zero stress. This record uses 4 of them.", "check_against_measurements": "This film and charge haven't been checked. In the method's main check, which it missed, singly charged ions' barriers in SiO₂ and As₂Se₃ were about a quarter too low. Six looser comparisons were from 56% too low to 31% too high, and four disputed or doubtful measurements were missed by factors of 2 to 9.", "known_errors": "Cells' barriers scatter by a median 21% of their mean. A missed chain leaves a barrier too high, and a missed site too low. Searched twice as hard from another seed, 11 barriers under 2.8 eV moved by a mean of 7% (37% at worst). Higher ones are usually too high: 11 moved by a mean of 12% (39% at worst), mostly downwards. The RPA, at r²SCAN's structures, differed from 113 full shells' barriers by a mean of 4%, and VASP's r²SCAN from 14 barriers by 1%. In cells four times as large, 9 barriers at charge +1 moved by a mean of 1.4%, and 3 other saddles weren't found again. Real films have rarer and deeper traps, and other defects, than a few small cells do.", "film_alone": {"atoms_in_a_cell": {"N": 64, "Si": 48}, "density_g_per_cm3": 3.08, "r²SCAN_permittivity_at_Γ_as_a_median_of_three_cells": {"static": 8.44, "optical": 4.11}, "gap_at_Γ_eV": {"r²SCAN": 3.44, "r²SCAN+rVV10": 3.4, "PBEsol": 2.91, "HSE06": 4.31, "DD-PBE0": 4.98}, "flaws_summed_over_these_cells": {"N with 4 bonds": 14, "N with 2 bonds": 8, "Si with 5 bonds": 6}}, "definitions": "A cell's barrier is the highest top on the lowest chain of hops found that takes the guest from its lowest site to a site at least 10 Å away, and counts from the lowest site. The search, in r²SCAN, pulled the guest from the low sites in many directions, ran elastic bands between some of them, converged the saddles that mattered, and relaxed to both sides of each. The other methods were run only at the first site and r²SCAN's one or two highest tops, so they can miss their own highest. It's that atom's own barrier, with no field and no other defect. The charge is the whole cell's, and the barrier has no correction for its images. The film's strain energy is that of its atoms as they stand, with the guest taken away, over the untouched film. Its lasting change compares the last site with the first, each emptied and relaxed. Two of the film's atoms count as bonded up to 0.33 Å over their covalent radii's sum, unless both are Si, Ge, B or P and they share two or more N, O or C neighbours. A bond is listed as broken or made only if their distance also changes by over 0.5 Å, and a metal's contacts with metals, Si or Ge aren't listed.", "this_charge's_mean_energy_over_the_stablest_at_mid-gap_eV": {"r²SCAN": 0.0, "HSE06": 0.0}, "mean_barrier_eV": {"r²SCAN": 5.68, "r²SCAN+rVV10": 5.73, "PBEsol": 5.14, "HSE06": 5.41, "DD-PBE0": 5.43}, "methods_spread_percent_of_r²SCAN's": 10, "methods_agree_on_the_cells'_order": true, "rates": {"about": "log₁₀ of the rate a second of such a move, from each method's mean barrier, with an assumed prefactor of 10¹³ a second, no field, and the film and the charge unchanged. An error of 0.2 eV is 1.5 powers of ten at 400 °C.", "100 °C": {"r²SCAN": -63.7, "r²SCAN+rVV10": -64.4, "PBEsol": -56.4, "HSE06": -60.1, "DD-PBE0": -60.3, "r²SCAN's_slowest_and_fastest_cells": [-75.3, -45.5]}, "400 °C": {"r²SCAN": -29.5, "r²SCAN+rVV10": -29.9, "PBEsol": -25.5, "HSE06": -27.5, "DD-PBE0": -27.7, "r²SCAN's_slowest_and_fastest_cells": [-36.0, -19.4]}}, "by_cell": {"cell 1": {"search": "10 paths that a learned potential proposed, 803 pulls (132 of them drawing together atoms of the film that had lost a bond) and 24 bands met 168 sites and 71 converged saddles, in 28,188 force calls, of which the last 7,408 gained little or nothing. It had gone on from a lower site that was found after it first ended.", "barrier_eV": {"r²SCAN": 6.49, "r²SCAN+rVV10": 6.58, "PBEsol": 5.83, "HSE06": 6.04, "DD-PBE0": 6.07, "RPA on r²SCAN's orbitals, at Γ only, with a screening cutoff of 400 eV": 6.36}, "r²SCAN": {"lowest_site": {"film's_bonds_changed": {"broken": {"Si–N": 6}, "made": {"Si–N": 9}}, "neighbours_Å": "N 2.68, N 2.84, N 2.86, N 2.88, N 2.90, N 2.93, N 3.00, N 3.08, N 3.32", "guest's_Bader_charge_e": 0.83, "cell's_moment_μB": 0, "film's_strain_energy_eV": -0.22, "atoms_within_3.6_Å_of_the_guest_xyz": "N -1.28 2.06 -1.15; N 0.94 2.15 1.60; N -1.43 -2.30 -0.91; N 2.03 1.78 -1.00; N 0.07 -2.43 1.59; N 2.48 -1.42 0.66; N 0.12 0.70 -2.92; N 1.14 -0.25 2.86; Si 1.55 -1.75 2.12; Si -0.28 -3.25 0.11; Si -2.73 1.21 -1.32; N -3.28 -0.20 -0.46; Si 1.55 2.95 0.20; Si 1.69 1.23 -2.62; Si -2.85 -1.84 0.00; N -2.63 -1.64 1.71; Si 1.92 1.29 2.75"}, "highest_top": {"distance_from_the_lowest_site_Å": 10.1, "film's_bonds_changed_since_then": {"broken": {"Si–N": 4}, "made": {"Si–N": 4}}, "neighbours_Å": "N 2.22, Si 2.29, N 2.35, N 2.39, N 2.41, N 2.41", "guest's_Bader_charge_e": 0.68, "cell's_moment_μB": 0, "film's_strain_energy_eV": 1.74, "atoms_within_3.6_Å_of_the_guest_xyz": "N -1.31 1.69 0.57; Si 1.76 -1.46 0.16; N 0.12 0.37 2.32; N -0.66 1.04 -2.05; N 1.09 -1.41 -1.61; N 0.54 -2.03 1.19; Si -2.02 1.28 -1.03; N 2.43 -0.12 1.05; Si -0.12 -0.50 -2.71; Si -1.45 0.94 2.15; N -2.81 -0.23 -0.86; Si -0.24 -1.36 2.64; Si 1.72 0.36 2.67; Si 0.18 2.56 -2.11; N -1.93 -0.67 2.63; Si -0.53 3.24 0.86"}, "hops": [{"top_eV": 1.18, "neighbours_at_the_top_Å": "N 2.67, N 2.75, N 2.81, N 2.81, N 2.90, N 2.95, N 3.00, N 3.10, N 3.31", "next_site_eV": 0.32, "neighbours_there_Å": "N 2.68, N 2.76, N 2.79, N 2.81, N 2.90, N 2.95, N 2.98, N 3.12, N 3.30", "guest_moves_Å": 0.1, "film's_largest_move_Å": 1.6, "lesser_sites_passed": 1}, {"top_eV": 3.23, "neighbours_at_the_top_Å": "N 2.31, N 2.40, N 2.43, N 2.86", "next_site_eV": 2.16, "neighbours_there_Å": "N 2.52, N 2.55, N 2.57, N 2.60, N 2.65, N 2.66, Si 2.75", "guest_moves_Å": 5.1, "film's_largest_move_Å": 0.1}, {"top_eV": 3.64, "neighbours_at_the_top_Å": "N 2.31, N 2.38, Si 2.66, N 2.71, N 2.72, N 2.74, N 2.88, N 3.12, N 3.12", "next_site_eV": 2.8, "neighbours_there_Å": "N 2.44, N 2.46, N 2.57, N 2.60, N 2.67, N 2.68, N 2.93", "guest_moves_Å": 3.8, "film's_largest_move_Å": 0.1}, {"top_eV": 5.33, "neighbours_at_the_top_Å": "N 2.26, N 2.30, N 2.46, N 2.52, Si 2.57, Si 2.78, N 2.98, N 3.23", "next_site_eV": 4.04, "neighbours_there_Å": "N 2.42, N 2.43, N 2.47, N 2.59, N 2.61, N 2.64, Si 2.66, N 2.67, Si 2.70", "guest_moves_Å": 3.7, "film's_largest_move_Å": 0.6}, {"top_eV": 6.49, "neighbours_at_the_top_Å": "N 2.22, Si 2.29, N 2.35, N 2.39, N 2.41, N 2.41", "next_site_eV": 1.92, "neighbours_there_Å": "N 2.46, N 2.52, N 2.66, N 2.68, N 2.73, N 2.81, Si 2.84, N 2.90", "guest_moves_Å": 4.6, "film's_largest_move_Å": 0.6}], "film's_bonds_changed_at_the_end": {"broken": {"Si–N": 3}, "made": {"Si–N": 5}}, "lasting_change_in_the_film_eV": 0.45}}, "cell 2": {"search": "4 paths that a learned potential proposed, 413 pulls and 18 bands met 51 sites and 27 converged saddles, in 11,035 force calls, of which the last 4,566 gained little or nothing.", "barrier_eV": {"r²SCAN": 4.33, "r²SCAN+rVV10": 4.39, "PBEsol": 4.09, "HSE06": 4.17, "DD-PBE0": 4.18}, "r²SCAN": {"lowest_site": {"film's_bonds_changed": "none", "neighbours_Å": "N 2.45, N 2.62, N 2.68, N 2.69, N 2.73, Si 2.80, N 2.81, N 2.88, N 2.89, N 3.01, N 3.15", "guest's_Bader_charge_e": 0.77, "cell's_moment_μB": 0, "film's_strain_energy_eV": 0.55, "atoms_within_3.6_Å_of_the_guest_xyz": "N -1.93 0.56 1.41; N -1.23 -1.38 -1.86; N 2.41 0.37 -1.12; N 0.13 1.44 -2.26; N 1.66 -1.99 -0.87; Si 2.49 1.25 0.30; N 1.30 2.49 0.08; N -0.10 -0.97 2.70; Si -1.71 -1.02 2.09; N 2.25 0.26 1.79; Si 0.37 -2.00 -2.06; N -1.79 -2.27 0.85; Si 1.53 0.55 -2.55; Si 0.93 0.41 2.94; N 0.25 1.91 2.49; Si 0.48 2.93 -1.41; Si -2.43 -2.08 -0.79; Si -3.24 0.63 0.27; Si -1.50 1.96 2.42; Si 3.13 -1.16 -1.02; N 1.05 -0.98 -3.28"}, "highest_top": {"distance_from_the_lowest_site_Å": 6.0, "film's_bonds_changed_since_then": {"broken": {"Si–N": 1}, "made": {"Si–N": 1}}, "neighbours_Å": "N 2.29, N 2.29, N 2.38, N 2.54, N 2.63, N 3.01", "guest's_Bader_charge_e": 0.71, "cell's_moment_μB": 0, "highest_filled_level": {"over_the_film's_valence_edge_eV": -0.31, "share_on_the_guest": 0.02}, "film's_strain_energy_eV": 3.55, "atoms_within_3.6_Å_of_the_guest_xyz": "N 1.47 1.68 0.48; N 0.21 -2.18 0.66; N -2.11 -0.63 -0.89; N -1.84 0.63 1.64; N -1.03 2.06 -1.27; Si 0.71 2.41 -0.97; Si -1.20 -1.45 -2.17; Si -2.75 -0.48 0.75; Si -2.10 0.84 -1.83; Si 1.70 -2.38 -0.07; Si 2.82 0.76 -0.24; N 2.69 -1.14 -0.72; N 1.88 1.48 -1.90; Si 0.82 -1.99 2.27; N -1.21 0.03 -3.02; Si 1.10 2.27 2.10; N 1.52 -0.64 2.97; N 0.43 -2.08 -2.69; Si -1.27 -3.05 1.23; Si -1.94 2.28 1.96"}, "hops": [{"top_eV": 2.03, "neighbours_at_the_top_Å": "N 2.46, N 2.60, N 2.67, N 2.70, Si 2.83, N 2.84, N 2.86, N 2.95, N 2.99, N 3.02, N 3.17", "next_site_eV": 1.68, "neighbours_there_Å": "N 2.45, N 2.60, N 2.66, N 2.69, Si 2.84, N 2.85, N 2.87, N 2.95, N 2.98, N 3.02, N 3.17", "guest_moves_Å": 0.1, "film's_largest_move_Å": 1.7}, {"top_eV": 4.18, "neighbours_at_the_top_Å": "N 2.24, N 2.35, N 2.49, N 2.64, N 2.80, N 2.82, N 3.09", "next_site_eV": 2.72, "neighbours_there_Å": "N 2.33, N 2.36, N 2.45, N 2.54, Si 2.73, N 2.82", "guest_moves_Å": 5.0, "film's_largest_move_Å": 0.4, "lesser_sites_passed": 1}, {"top_eV": 3.2, "neighbours_at_the_top_Å": "N 2.36, N 2.39, N 2.41, N 2.62, N 3.06, N 3.19", "next_site_eV": 2.12, "neighbours_there_Å": "N 2.27, N 2.34, N 2.51, Si 2.59, N 2.61, N 2.68, N 2.77, N 3.09", "guest_moves_Å": 2.3, "film's_largest_move_Å": 1.8, "lesser_sites_passed": 1}, {"top_eV": 3.42, "neighbours_at_the_top_Å": "N 2.38, N 2.40, N 2.41, N 2.51, N 2.61, Si 2.68, Si 2.70, N 2.76, N 3.18", "next_site_eV": 1.45, "neighbours_there_Å": "N 2.32, N 2.48, N 2.52, N 2.70, N 2.82, N 3.13", "guest_moves_Å": 2.1, "film's_largest_move_Å": 1.6}, {"top_eV": 4.33, "neighbours_at_the_top_Å": "N 2.29, N 2.29, N 2.38, N 2.54, N 2.63, N 3.01", "next_site_eV": 1.68, "neighbours_there_Å": "N 2.42, N 2.44, N 2.45, N 2.52, Si 2.67, Si 2.70, N 2.70, N 2.76, N 2.84, N 2.85", "guest_moves_Å": 5.3, "film's_largest_move_Å": 1.6, "lesser_sites_passed": 1}, {"top_eV": 4.07, "neighbours_at_the_top_Å": "N 2.33, N 2.34, N 2.35, N 2.38, N 2.50, Si 2.51, Si 2.55, Si 2.60", "next_site_eV": 1.54, "neighbours_there_Å": "N 2.46, N 2.51, N 2.54, N 2.55, N 2.58, Si 2.63, Si 2.72, N 2.74, Si 2.74, N 2.76", "guest_moves_Å": 4.0, "film's_largest_move_Å": 0.6}], "film's_bonds_changed_at_the_end": "none", "lasting_change_in_the_film_eV": 0.0}}, "cell 3": {"search": "6 paths that a learned potential proposed, 189 pulls and 11 bands met 46 sites and 29 converged saddles, in 8,365 force calls, of which the last 4,683 gained little or nothing.", "barrier_eV": {"r²SCAN": 6.54, "r²SCAN+rVV10": 6.56, "PBEsol": 5.81, "HSE06": 6.29, "DD-PBE0": 6.3}, "r²SCAN": {"lowest_site": {"film's_bonds_changed": "none", "neighbours_Å": "N 2.59, N 2.60, N 2.64, N 2.85, N 2.91, N 2.95, Si 3.08, N 3.13, N 3.20, N 3.32", "guest's_Bader_charge_e": 0.8, "cell's_moment_μB": 0, "highest_filled_level": {"over_the_film's_valence_edge_eV": -0.56, "share_on_the_guest": 0.0}, "film's_strain_energy_eV": 0.39, "atoms_within_3.6_Å_of_the_guest_xyz": "N -0.72 -0.79 -2.36; N 1.38 -1.87 1.16; N -0.86 -0.62 2.42; N -2.31 -1.65 -0.29; N 1.77 1.01 -2.08; Si 0.46 0.37 -2.85; N 0.75 2.86 0.07; Si 0.10 -2.07 2.17; Si 0.06 0.88 2.90; Si 2.15 2.07 0.78; N 1.70 1.28 2.29; N 3.10 0.80 0.05; N -0.95 2.12 2.31; N -3.13 0.50 1.00; Si -0.71 3.13 0.95; N -2.01 2.70 -0.20; Si -3.43 -0.50 -0.42; Si -2.64 -0.40 2.40"}, "highest_top": {"distance_from_the_lowest_site_Å": 6.8, "film's_bonds_changed_since_then": {"broken": {"Si–N": 1}, "made": {"Si–N": 1}}, "neighbours_Å": "N 2.26, N 2.29, N 2.37, N 2.41, N 2.42, N 2.52, Si 2.58, Si 2.60", "guest's_Bader_charge_e": 0.68, "cell's_moment_μB": 0, "film's_strain_energy_eV": 2.65, "atoms_within_3.6_Å_of_the_guest_xyz": "N 0.12 2.11 0.82; N 1.79 -1.41 -0.20; N -0.95 -1.63 -1.43; N 0.43 -0.41 2.34; N -2.37 0.41 -0.16; N -0.53 1.46 -1.98; Si -1.13 2.27 -0.50; Si 1.94 -0.88 1.49; Si 0.46 -2.58 -0.73; Si 0.08 1.33 2.38; Si -0.87 -0.24 -2.63; Si -2.43 -1.26 -0.55; N 0.03 -3.22 0.84; Si 2.97 -0.85 -1.45; N 3.06 0.38 1.61; N -2.62 -2.23 0.87"}, "hops": [{"top_eV": 5.05, "neighbours_at_the_top_Å": "N 2.23, N 2.35, N 2.69, N 2.81, Si 2.87, N 2.97, N 2.99, N 3.10, N 3.14", "next_site_eV": 1.61, "neighbours_there_Å": "N 2.53, N 2.56, N 2.64, N 2.66, N 2.76, Si 2.79, N 2.79, Si 2.84, N 2.87, N 2.95, N 2.99", "guest_moves_Å": 6.5, "film's_largest_move_Å": 0.2, "lesser_sites_passed": 5}, {"top_eV": 6.54, "neighbours_at_the_top_Å": "N 2.26, N 2.29, N 2.37, N 2.41, N 2.42, N 2.52, Si 2.58, Si 2.60", "next_site_eV": 4.08, "neighbours_there_Å": "N 2.50, N 2.52, N 2.54, N 2.58, Si 2.60, N 2.88, N 2.91", "guest_moves_Å": 7.3, "film's_largest_move_Å": 1.1, "lesser_sites_passed": 1}, {"top_eV": 5.35, "neighbours_at_the_top_Å": "N 2.40, N 2.42, N 2.44, N 2.81, N 2.96, N 3.01, N 3.03", "next_site_eV": 4.45, "neighbours_there_Å": "N 2.39, N 2.41, N 2.47, N 2.55, N 2.77, N 3.03, N 3.26", "guest_moves_Å": 1.7, "film's_largest_move_Å": 1.4}, {"top_eV": 5.47, "neighbours_at_the_top_Å": "N 2.36, N 2.40, N 2.41, N 2.46, N 2.59, Si 2.61, Si 2.69, N 2.95", "next_site_eV": 4.63, "neighbours_there_Å": "N 2.35, N 2.51, N 2.68, N 2.69, N 2.81, Si 2.83, N 2.87", "guest_moves_Å": 1.8, "film's_largest_move_Å": 1.3, "lesser_sites_passed": 2}, {"top_eV": 5.9, "neighbours_at_the_top_Å": "N 2.40, N 2.41, N 2.52, N 2.55, Si 2.58, N 2.72, Si 2.77, N 2.81", "next_site_eV": 5.08, "neighbours_there_Å": "N 2.39, N 2.47, N 2.49, N 2.51, Si 2.53, N 2.59, N 2.61, Si 2.68, N 2.76", "guest_moves_Å": 1.0, "film's_largest_move_Å": 1.3}, {"top_eV": 6.2, "neighbours_at_the_top_Å": "N 2.24, N 2.33, N 2.38, N 2.50, Si 2.61, N 2.67, N 2.83, N 3.04, N 3.22", "next_site_eV": 5.18, "neighbours_there_Å": "N 2.31, N 2.32, N 2.37, N 2.40, N 2.72, N 2.82, N 2.97", "guest_moves_Å": 1.9, "film's_largest_move_Å": 1.1}], "film's_bonds_changed_at_the_end": {"made": {"Si–N": 1}}, "lasting_change_in_the_film_eV": 0.0}}, "cell 4": {"search": "15 paths that a learned potential proposed, 446 pulls (74 of them drawing together atoms of the film that had lost a bond) and 16 bands met 112 sites and 69 converged saddles, in 16,575 force calls, of which the last 7,332 gained little or nothing.", "barrier_eV": {"r²SCAN": 5.36, "r²SCAN+rVV10": 5.39, "PBEsol": 4.84, "HSE06": 5.15, "DD-PBE0": 5.16}, "r²SCAN": {"lowest_site": {"film's_bonds_changed": {"broken": {"Si–N": 6}, "made": {"Si–N": 4}}, "neighbours_Å": "N 2.56, N 2.69, N 2.69, N 2.78, N 2.90, N 2.92, N 3.24", "guest's_Bader_charge_e": 0.81, "cell's_moment_μB": 0, "film's_strain_energy_eV": -0.19, "atoms_within_3.6_Å_of_the_guest_xyz": "N 1.29 -0.62 2.12; N 1.36 1.71 -1.57; N -2.46 0.88 0.62; N -0.07 -2.28 -1.60; N -0.20 2.29 1.77; N 2.39 -1.67 -0.24; Si 1.70 -1.99 1.33; Si -1.63 2.44 0.77; N -2.00 -0.79 -2.41; Si 1.59 -2.31 -1.65; Si -0.75 -3.15 -0.28; N 0.29 -3.05 1.12; N -1.10 2.98 -0.77; Si -0.04 2.59 -2.10; N -2.30 -2.43 -0.14; Si 2.39 0.53 -2.46"}, "highest_top": {"distance_from_the_lowest_site_Å": 10.8, "film's_bonds_changed_since_then": {"broken": {"Si–N": 1}, "made": {"Si–N": 2}}, "neighbours_Å": "N 2.29, N 2.38, N 2.46, Si 2.65, N 2.68, N 2.80, N 3.11", "guest's_Bader_charge_e": 0.75, "cell's_moment_μB": 0, "film's_strain_energy_eV": 3.39, "atoms_within_3.6_Å_of_the_guest_xyz": "N 1.71 -1.46 0.39; N -1.01 1.51 -1.53; N -0.50 -1.05 2.16; Si 0.69 2.01 -1.59; N 1.54 2.19 -0.22; Si 0.84 -2.09 1.62; Si -2.09 -0.89 1.62; N -2.60 0.63 0.80; Si -2.22 1.88 -0.28; N -0.55 -2.77 -1.31; Si 2.32 -2.03 -0.97; N 1.45 0.98 -2.76; N -2.50 -2.07 0.48; Si -1.48 0.61 -2.95; Si -1.30 -3.25 0.04; Si -0.05 -2.27 -2.72; N -0.71 -0.80 -3.39; N -1.50 3.19 0.63"}, "hops": [{"top_eV": 3.17, "neighbours_at_the_top_Å": "N 2.28, N 2.29, N 2.40, N 2.63, N 2.64, N 2.85", "next_site_eV": 0.14, "neighbours_there_Å": "N 2.60, N 2.72, N 2.74, N 2.84, N 2.91, N 2.94, N 2.99, Si 3.02, N 3.09, N 3.13, N 3.31", "guest_moves_Å": 4.7, "film's_largest_move_Å": 0.2}, {"top_eV": 4.29, "neighbours_at_the_top_Å": "N 2.29, N 2.37, N 2.40, N 2.42, N 2.48, Si 2.53, Si 2.70", "next_site_eV": 1.51, "neighbours_there_Å": "N 2.39, N 2.40, N 2.52, N 2.54, N 2.96, N 3.03, N 3.10", "guest_moves_Å": 4.8, "film's_largest_move_Å": 0.3}, {"top_eV": 5.17, "neighbours_at_the_top_Å": "N 2.35, N 2.39, N 2.42, N 2.53, N 2.58, Si 2.59, N 2.62, Si 2.69, N 3.31", "next_site_eV": 4.92, "neighbours_there_Å": "N 2.34, N 2.35, N 2.52, N 2.59, Si 2.69, N 2.72, N 2.74, N 2.76", "guest_moves_Å": 4.3, "film's_largest_move_Å": 1.2, "lesser_sites_passed": 1}, {"top_eV": 5.36, "neighbours_at_the_top_Å": "N 2.29, N 2.38, N 2.46, Si 2.65, N 2.68, N 2.80, N 3.11", "next_site_eV": 3.49, "neighbours_there_Å": "N 2.43, N 2.50, N 2.57, N 2.67, N 2.67, N 2.76, N 2.83, Si 2.87, N 2.94, N 3.20", "guest_moves_Å": 2.7, "film's_largest_move_Å": 0.4}], "film's_bonds_changed_at_the_end": {"broken": {"Si–N": 1}, "made": {"Si–N": 2}}, "lasting_change_in_the_film_eV": 0.0}}}, "doubts": ["Some of these results are doubtful; see the notes after them."], "notes_on_the_results": {"doubts": ["At the lowest site in cell 1, the guest binds to or undoes a flaw of the cell's own (N with 2 bonds, N with 4 bonds, Si with 5 bonds), which may hold some of the charge, and may be rarer in a real film.", "In cell 2 the guest leaves the film damaged, so a lower way probably exists, which may be a collective one.", "At the lowest site in cell 3, the guest binds to or undoes a flaw of the cell's own (N with 2 bonds), which may hold some of the charge, and may be rarer in a real film.", "At the lowest site in cell 4, the guest binds to or undoes a flaw of the cell's own (N with 2 bonds, N with 4 bonds, Si with 5 bonds), which may hold some of the charge, and may be rarer in a real film."]}, "run_times": ["further relaxations at one charge, in r²SCAN at the searches' cutoff, in our DFT code, 4 runs (113 atoms): 417 to 590 s each on 8 vCPUs (AMD EPYC).", "a stretch of the search for hops, in r²SCAN at the searches' cutoff, in our DFT code, 17 runs (113 atoms): 294 to 7,424 s each on 8 vCPUs (AMD EPYC).", "searches for saddles and their ends with a learned potential, and not DFT, 10 runs (113 atoms): 231 to 537 s each on one shared H100.", "saddles from proposed paths, in r²SCAN at the searches' cutoff, in our DFT code, 4 runs (113 atoms): 818 to 4,863 s each on 8 vCPUs (AMD EPYC).", "bands that could complete a lower chain, in r²SCAN at the searches' cutoff, in our DFT code, 4 runs (113 atoms): 24 to 35 s each on one H100.", "relaxations of the film with the guest taken out, in r²SCAN at the searches' cutoff, in our DFT code, 5 runs (112 atoms): 67 to 256 s each on 4 vCPUs (AMD EPYC, AMD EPYC 9755).", "single points in r²SCAN, with the search for lower states, in our DFT code, 16 runs (112 to 113 atoms): 50 to 717 s each on 8 vCPUs (AMD EPYC, AMD EPYC 9755, Intel Xeon).", "a stretch of the search for hops, in r²SCAN at the searches' cutoff, in our DFT code, 2 runs (113 atoms): 253 to 850 s each on one H100.", "saddles from proposed paths, in r²SCAN at the searches' cutoff, in our DFT code (113 atoms): 44 s on one H100.", "single points in r²SCAN, then r²SCAN+rVV10, then PBEsol, with the search for lower states, in our DFT code, 10 runs (113 atoms): 45 to 96 s each on 8 vCPUs (AMD EPYC, AMD EPYC 9755).", "single points in HSE06, then DD-PBE0, with the search for lower states, in our DFT code, 2 runs (113 atoms): 13 s each on one H100.", "single point with r²SCAN, then the RPA, in our DFT code, 2 runs (113 atoms): 31 to 32 s each on one H100.", "single points in HSE06, then DD-PBE0, with the search for lower states, in our DFT code, 8 runs (113 atoms): 11 to 20 s each on one H200."]}